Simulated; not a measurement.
{"formula": "ZrAl2", "space_group": "P6_3/mmc", "property": "relaxed structure and ground state", "method": {"name": "HSEsol", "program": "dft", "in_general": "The crystal is relaxed with density functional theory in a plane-wave PAW code, using HSEsol, a hybrid of PBEsol with a quarter of exact exchange at short range, with spin. DFT starts from a learned potential's guess (PET-MAD or PET-OMat) where that lies near the starting structure, and from the starting structure too where the guess goes far. A few collinear magnetic orders are tried wherever a moment survives, and the relaxation keeps the starting symmetry unless such an order lowers it. All this is at 0 K, for perfectly ordered crystals, without zero-point energy, spin–orbit coupling, a Hubbard U or long-range dispersion forces. Here r²SCAN relaxes each crystal first and searches its magnetic orders. HSEsol then relaxes it again on a coarser k-mesh, and its energy is corrected to the usual mesh by the change that r²SCAN shows between the two. In HSE06, where we tested it, that leaves an error of about 2 meV per atom in an insulator, and up to 20 in a metal. Where both functionals give a crystal no moments and a gap of over 0.15 eV, and r²SCAN shows that the coarser mesh displaces its structure, that is corrected in the same way.", "caveats": ["HSEsol keeps HSE06's screening length, which HSE06's authors chose partly by its agreement with 13 solids' measured band gaps."]}, "notes": ["HSEsol began from r²SCAN's result, and ran on a coarser k-mesh. Its energy is corrected to the usual mesh by the change that r²SCAN shows between the two, which in a metal leaves it uncertain by 5 to 20 meV per atom."], "structure": {"cell": {"a": 5.251, "c": 8.674}, "sites": [["Zr", "4f", "1/3", "2/3", 0.0658], ["Al", "2a", 0, 0, 0], ["Al", "6h", 0.8288, 0.6576, 0.25]], "relaxed_in": "HSEsol", "starting_structure": "a calculated one from the Materials Project", "before_relaxation": {"space_group": "P6_3/mmc", "cell": {"a": 5.276, "c": 8.739}, "sites": [["Zr", "4f", "1/3", "2/3", 0.0651], ["Al", "2a", 0, 0, 0], ["Al", "6h", 0.8293, 0.6586, 0.25]]}}, "values": {"volume_Å3_per_atom": 17.26, "density_g_per_cm3": 4.66, "formation_energy_eV_per_atom": -0.619, "band_gap_eV": 0.0, "magnetic_order": "none"}, "notes_on_the_results": {"notes": ["Relaxed ZrAl₂: space group P6_3/mmc, 12 atoms in the primitive cell, 17.26 Å³ per atom, 4.66 g/cm³", "Neighbours: Zr has 12 Al (6 at 3.07, 3 at 3.08 and 3 at 3.11 Å) and 4 Zr (1 at 3.20 and 3 at 3.24 Å). Al1 has 6 Al at 2.67 Å and 6 Zr at 3.08 Å [icosahedron]. Al2 has 6 Al (2 at 2.55, 2 at 2.67 and 2 at 2.70 Å) and 6 Zr (4 at 3.07 and 2 at 3.11 Å) [icosahedron].", "Formation energy: −0.619 eV per atom, from ω-Zr (space group P6/mmm; HSEsol puts this form 12 meV per atom lower than hcp Zr) and fcc Al (space group Fm-3m).", "Magnetism: no moments. No lower state with moments came from a search in r²SCAN.", "r²SCAN had relaxed the crystal to 17.58 Å³ per atom.", "Band gap (HSEsol): none, so it is a metal."]}, "run_times": {"this_calculation": ["r²SCAN single point, 7 runs (12 atoms): from 5 s (196 k-points, light settings) to 14 s (600 k-points) on 4 vCPUs, summing to 54 s.", "r²SCAN relaxation (12 atoms, 245 k-points, 5 steps): 5 s on 16 vCPUs (AMD EPYC).", "HSEsol relaxation (12 atoms, 75 k-points, 5 steps): 57 s on 16 vCPUs (AMD EPYC).", "Together these used 20 vCPU-minutes."]}}